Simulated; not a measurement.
{"formula": "HgCdS2", "space_group": "Pna2_1", "property": "point defect", "of": {"defect": "Hg on Cd's site"}, "method": {"name": "r²SCAN+rVV10 supercell at one k-point, searched from several starting structures in PBEsol, corrected for its size, and set against HSE06's band edges", "program": "VASP 6.6.1, with our DFT code for the band edges and the permittivity, and pydefect 0.10.1 for the correction"}, "notes": ["Charges from +2 to −2 were calculated, in a supercell of 48 atoms whose images lie 9.9 Å apart. There, at one mean-value k-point, away from Γ, VASP relaxed 17 defect structures with PBEsol, and then, with r²SCAN+rVV10, the best at each charge that the defect held. A relaxation stops, often at its first step in the second functional, once it is predicted to gain under 4 meV more in the first or 8 meV in the second, and that gain is counted. One that runs out of steps may have up to 50 meV left. The size correction (after Kumagai and Oba) uses a static permittivity of 12.5 to 13.8 by axis.", "An electron that might trap itself beside it wasn't sought. Only the nearest neighbours are listed, so longer bonds may be left out.", "The remaining notes are on the crystal's structure and ground state.", "Without spin–orbit coupling, a narrow gap in r²SCAN+rVV10 of a compound of Sb, Te, Hg or Tl can be too wide as well as too narrow."], "structure": {"cell": {"a": 7.2, "b": 8.304, "c": 6.777}, "sites": [["Hg", "4a", 0.0834, 0.1245, 0], ["Cd", "4a", 0.0838, 0.6245, 0.0002], ["S", "4a", 0.0821, 0.6237, 0.6261], ["S", "4a", 0.0844, 0.1269, 0.6224]], "relaxed_in": "r²SCAN+rVV10", "starting_structure": "a calculated one from the Alexandria database"}, "values": {"host_band_gap_eV": 1.32, "stable_charges": [0], "transition_levels": [], "formation_energy_with_fermi_level_at_valence_band_top_eV": {"+2": 0.38, "0": 0.09}, "formation_energy_with_fermi_level_in_mid_gap_eV": 0.09, "growth_for_these_energies": {"favours_the_defect": "most", "chemical_potentials_from_elements_at_0_K_eV": {"Hg": 0.0, "Cd": -1.09}, "in_equilibrium_with": ["the phases into which the crystal would decompose, in its place", "solid CdS from the Materials Project", "solid HgS from the Materials Project"]}}, "ground_state": {"method": "r²SCAN+rVV10", "program": "our DFT code", "energy_above_hull_meV_per_atom": 25, "magnetic_order": "none"}, "notes_on_the_results": {"notes": ["Aligned by the mean electrostatic potential, HSE06's valence-band top lies 0.35 eV below r²SCAN+rVV10's, and its conduction-band bottom 0.29 eV above r²SCAN+rVV10's, whose gap is 0.69 eV with the supercell's settings. These values leave out spin–orbit coupling, which narrows the ground state's gap by 0.03 eV. Unless it is said below, a deep level stays put while those edges move, so its depth changes by that edge's shift.", "The defect is neutral at every Fermi level, with no level in the gap. No positive state was found to be stable in the gap (though the crossing (+2/0) lies only 0.15 eV inside the valence band).", "At a charge of 0, it has 4 S at 2.55 Å, where Cd had 4 S at 2.53 Å.", "At a charge of +2 it or the atoms near it can rearrange, but the best such structure that was found misses being stable by 0.29 eV where it comes nearest: it has 3 S at 2.37 to 2.89 Å, where Cd had 4 S at 2.53 Å (of which 1 S is now 2.93 Å away), and lies 1.1 Å off the site, and 2 S atoms have moved 1.0 to 1.1 Å off their sites, and two S have formed a bond of 2.11 Å.", "These energies put the crystal 25 meV per atom above its competing phases of other formulas, which is within the functional's error, so it is taken as level with them, which narrows the chemical potentials' range or fixes them."], "on_the_method": {"known_error": "This sort of defect wasn't checked systematically, but donors' levels deeper than 0.1 eV were 0.4 eV from measured ones on average, and anion vacancies' 0.6 eV; formation energies were 0.5 eV off for Schottky and Frenkel pairs, nearly all in halides, and a like calculation of neutral oxygen vacancies was 0.8 eV off."}}, "run_times": {"this_property": ["Our DFT code, r²SCAN single point, 2 runs (16 atoms): 27 s (36 k-points) and 38 s (96 k-points) on 4 vCPUs (AMD EPYC).", "Our DFT code, r²SCAN single point with band energies (16 atoms, 72 k-points, bands at 93 k-points): 34 s on 16 vCPUs (AMD EPYC).", "Our DFT code, r²SCAN single point with band energies (16 atoms, 72 k-points, bands at 4 k-points): 43 s on 4 vCPUs (AMD EPYC).", "Our DFT code, HSE06 single point (16 atoms, 54 k-points): 2.0 min on 32 vCPUs (AMD EPYC).", "Our DFT code, r²SCAN single point with band energies (16 atoms, 54 k-points, bands at 4 k-points): 18 s on 4 vCPUs (AMD EPYC).", "Our DFT code, r²SCAN DFPT Γ-point phonons, permittivity and Born charges with their ground state (16 atoms, 96 k-points, further k-points of its own for the field's response): 5.4 min on 16 vCPUs (AMD EPYC).", "pydefect, finite-size charge corrections, 14 runs: 2 to 3 s each on 4 vCPUs (AMD EPYC), summing to 32 s.", "Its runs, timed or not, include those on the perfect crystal, and any on an element, but not those behind its hull of competing phases."]}}